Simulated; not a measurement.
{"formula": "Sc0.875Y0.125AlO3", "space_group": "Pnma", "property": "random alloy", "of": {"alloy": "Sc1-xYxAlO3", "x": 0.125}, "method": {"name": "r²SCAN on a special quasirandom cell of 120 atoms, at 0 K and without the entropy of mixing; the gap is HSE06's without spin–orbit coupling, self-consistent on one k-point, plus what a dense mesh adds in the end members, and with degenerate band edges averaged", "program": "The DFT code, and icet 4.0 for the arrangement"}, "notes": ["A point with no name holds a band edge of an end member, and in the alloy may lie on a valley's slope.", "In our tests two codes' mixing energies differed by up to 1.3 meV per atom, which here would be 0.06 eV in the interaction parameter.", "The cell holds only 3 Y atoms, so it is a rough stand-in for a random alloy, above all for the bowing.", "The formation energy is relative to hcp Sc (ferromagnetic in r²SCAN, unlike the real metal; the moments lower that metal by about 40 meV per Sc atom), hcp Y (ferromagnetic in r²SCAN, unlike the real metal; the moments lower that metal by about 40 meV per Y atom), fcc Al and O₂ molecules.", "Coordinates of k are in the reciprocal axes of the conventional cell."], "structure": {"cell": {"a": 5.242, "b": 7.234, "c": 4.962}, "sites": [[{"Sc": 0.875, "Y": 0.125}, "4c", 0.0679, 0.25, 0.4794], ["Al", "4a", 0, 0, 0], ["O", "4c", 0.4583, 0.25, 0.6164], ["O", "8d", 0.1959, 0.5597, 0.6932]], "relaxed_in": "r²SCAN", "starting_structure": "one between the relaxed ScAlO3 and YAlO3, both begun in the structure of ScAlO3, which is a measured one from the Crystallography Open Database"}, "values": {"band_gap_eV": 6.56, "band_gap_with_spin_orbit_eV": 6.56, "gap_type": "indirect", "valence_top_at": "Γ", "conduction_bottom_at": "near k = (0, 0, 0.43)", "least_direct_gap_eV": 6.79, "gaps_to_the_conduction_edge_at_other_points_eV": {"zone-boundary point k = (0, 0.5, 0.5)": 6.6, "near k = (0, 0, 0.27)": 6.67, "near k = (0, 0.43, 0)": 6.69, "zone-boundary point k = (0.5, 0, 0)": 6.74, "near k = (0.33, 0, 0)": 6.75, "near k = (0, 0, 0.13)": 6.81}, "bowing_at_this_x_eV": 1.3, "end_members_gaps_in_this_structure_eV": {"ScAlO3": 6.57, "YAlO3": 7.36}, "mixing_energy_meV_per_atom": 8.1, "interaction_parameter_eV_per_shared_site": 0.37, "formation_energy_eV_per_atom": -3.57, "density_g_per_cm3": 4.43, "volume_Å3_per_atom": 9.41, "volume_above_vegards_law_percent": 0.2}, "ground_state": {"method": "r²SCAN", "program": "dft", "energy_above_hull_meV_per_atom": 25}, "notes_on_the_results": {"notes": ["The bowing is of the gap from Γ to near k = (0, 0, 0.43), which is 6.57 eV in ScAlO3 and 7.62 in YAlO3.", "Among measured and predicted phases the hull is of Sc3AlO6 (R-3), Al2O3 (R-3c) and Y3Al5O12 (Ia-3d), and lies 17 meV per atom below the end members in this structure, from which the mixing energy is taken.", "The structure is the supercell's average, in ScAlO3's symmetry, and the atoms lie up to 0.16 Å from its sites. A learned potential took the relaxation's first steps, and DFT finished it."], "on_the_method": {"known_error": "In our tests on 19 crystals other than halides to which it gave over 6 eV, HSE06 missed the measured gap, mostly an edge of absorption, by 0.65 eV on average, and was usually too narrow."}}, "run_times": {"this_property": ["r²SCAN single point, 2 runs (20 atoms): 8 s (216 k-points) and 9 s (72 k-points, spin-polarised) on 4 vCPUs (AMD EPYC).", "r²SCAN relaxation (20 atoms, 72 k-points, 5 steps): 8 s on 4 vCPUs (AMD EPYC 9R45).", "r²SCAN single point with band energies, 2 runs (20 atoms, 72 k-points): 10 s (bands at 30 k-points) and 27 s (bands at 91 k-points) on 4 vCPUs (Intel Xeon).", "The learned potential PET-MAD, first guess at the structure, which DFT may not use (20 atoms): 14 s on 4 vCPUs (Intel Xeon).", "r²SCAN single point, 5 runs (20 atoms): from 11 s (48 k-points) to 27 s (200 k-points) on 4 vCPUs (Intel Xeon), summing to 94 s.", "r²SCAN relaxation, 2 runs (5 steps): 9 s (20 atoms, 54 k-points) and 36 s (120 atoms, 2×2×2 k-mesh) on 16 vCPUs (Intel Xeon).", "r²SCAN relaxation (20 atoms, 36 k-points, 5 steps): 18 s on 4 vCPUs (Intel Xeon).", "r²SCAN single point with band energies, 2 runs: 19 s (20 atoms, 54 k-points, bands at 80 k-points) and 35 s (120 atoms, 1 k-point, bands at 8 k-points) on 16 vCPUs (Intel Xeon).", "r²SCAN single point with band energies, 3 runs (20 atoms): from 9 s (6 k-points, bands at 9 k-points) to 14 s (54 k-points, bands at 12 k-points) on 4 vCPUs (Intel Xeon), summing to 33 s.", "The learned potential PET-MAD, relaxations of the shaken end members, with the choice of their supercell (120 atoms): 38 s on 4 vCPUs (Intel Xeon).", "HSE06 single point with band energies, 4 runs (20 atoms, bands at 9 k-points): from 19 s (36 k-points) to 44 s (24 k-points) on 16 vCPUs (Intel Xeon), summing to 1.8 min.", "icet and the learned potential PET-MAD, search for a special quasirandom structure, and its relaxation to start DFT from (120 atoms): 50 s on 4 vCPUs (Intel Xeon).", "r²SCAN+SOC single point with band energies, 2 runs (20 atoms, 6 k-points, bands at 9 k-points): 5 to 18 s each on 16 vCPUs (Intel Xeon).", "HSE06 single point with unfolded bands (120 atoms, 1 k-point, bands at 8 k-points): 36 min on 16 vCPUs (Intel Xeon).", "Together these used 11 vCPU-hours.", "Its runs, timed or not, include those on its pure end members."]}}